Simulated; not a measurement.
{"formula": "Ba4Nb2TeO12", "space_group": "R3m", "property": "doping limits", "method": {"name": "r²SCAN supercells of the charged native defects, at one k-point, relaxed in VASP, given their energies by single points in our DFT code, corrected for their size, and set against HSE06's band edges", "program": "VASP 6.6.1 for the supercells' structures, with our DFT code for their energies, our DFT code for the band edges and the permittivity, and pydefect 0.10.1 for the correction", "known_error": "Where two crystals' limits differed by 0.75 eV or more, the one with the lower value had reached the higher measured carrier density in 26 of 26 p-type pairs, mostly against three oxides, and 36 of 47 n-type ones, and in wide gaps the limits can be too hopeful by 0.7 eV or more. Those tests had VASP's energies for the supercells, and not our DFT code's. The cells weren't relaxed again in our DFT code, which would usually change the energies only slightly."}, "notes": ["A limit is the Fermi level at which the first of these native defects costs nothing, and says nothing of whether a dopant dissolves or is shallow.", "The remaining notes are on the crystal's structure and ground state.", "In a wide-gap oxide of Ti, V, Nb, Ta, Mo or W, the gap in r²SCAN is typically 0 to 15% below the measured edge of absorption, by our tests."], "caution": "Some of these results are doubtful; see the notes after them.", "structure": {"cell": {"a": 5.793, "c": 28.393}, "sites": [["Ba", "3a", 0, 0, 0], ["Ba", "3a", 0, 0, 0.1478], ["Ba", "3a", 0, 0, 0.4228], ["Ba", "3a", 0, 0, 0.576], ["Nb", "3a", 0, 0, 0.2854], ["Nb", "3a", 0, 0, 0.8642], ["Te", "3a", 0, 0, 0.7063], ["O", "9b", 0.161, 0.839, 0.7402], ["O", "9b", 0.1695, 0.8305, 0.5023], ["O", "9b", 0.1711, 0.8289, 0.9172], ["O", "9b", 0.1721, 0.8279, 0.3299]], "relaxed_in": "r²SCAN", "starting_structure": "a guess, made by putting other elements into another crystal's structure, and relaxing or resizing it with learned potentials"}, "values": {"host_band_gap_eV": 4.43, "p_type_limit_above_valence_band_eV": 1.86, "n_type_limit_below_conduction_band_eV": 2.05, "growth_for_these_limits": "the best for each doping"}, "ground_state": {"method": "r²SCAN", "program": "our DFT code", "energy_above_hull_meV_per_atom": 1, "magnetic_order": "none"}, "notes_on_the_results": {"notes": ["The limits are from vacancies of Ba, Nb, Te and O; the vacancy of a whole TeO₆ ion; interstitial Ba, Nb, Te and O; the antisites O on Ba, O on Nb, O on Te, Ba on O, Nb on O, Nb on Ba, Te on O, Te on Ba, Te on Nb and Nb on Te. Of the sites of Ba and O, only three each were calculated. Net charges are in brackets, with any spin. With its electrons paired, each is taken at its usual charges, or, if it has none, at growing charges of both signs, up to one that is too great for it, and beyond 4 only as far as its ions' full charges lead. Unpaired electrons are tried where one of those states has a level for them. A listed state needn't be the defect's stable one anywhere in the gap, and at a high charge may include carriers that the host traps beside it. No molecular ion was calculated as an interstitial. The supercell has 57 atoms, and its images lie 10.0 Å apart. There, at one mean-value k-point, away from Γ, VASP relaxed 208 defect structures with PBEsol, and then, with r²SCAN, each defect's best at each charge that it held. A relaxation stops, often at its first step in the second functional, once it is predicted to gain under 4 meV more in the first or 8 meV in the second, and that gain is counted. One that runs out of steps may have up to 50 meV left. The size correction (after Kumagai and Oba) uses a static permittivity of 17 to 35 by axis.", "Aligned by the mean electrostatic potential, HSE06's valence-band top lies 0.80 eV below r²SCAN's, and its conduction-band bottom 0.33 eV above r²SCAN's, whose gap is 3.31 eV with the supercell's settings. These values leave out spin–orbit coupling, which narrows the ground state's gap by 0.02 eV. HSE06 can make a gap this wide too narrow, and both limits too hopeful. In our tests the limits were up to 0.7 eV too hopeful in main-group oxides and nitrides, and the gaps fell shortest in salts, while those of titanates and a tantalate were about right. The chemical potentials are bounded by the crystal's competing phases, calculated in our DFT code with r²SCAN at 0 K, and by O₂ at 1000 K and 1 bar, with free energies from CODATA and the NIST-JANAF tables. Any lower form of its own formula is ignored. These energies put the crystal 1 meV per atom above its competing phases of other formulas, which is within the functional's error, so it is taken as level with them, which narrows the chemical potentials' range or fixes them.", "The formation energies and limits are from single points in our DFT code with r²SCAN, at the same k-point, on the structures that VASP relaxed in that functional. The elements' energies are our DFT code's too, as the chemical potentials are. The structures, the spins and the orbitals that decide which states count are VASP's. So are r²SCAN's own gap and band edges above.", "p-type limit: 1.86 eV, counted from the valence-band top into the gap. With the Fermi level there, Te on Nb (+) costs nothing. This is with chemical potentials, counted from the elements at 0 K, of −5.48 eV for Ba, −8.29 eV for Nb, −1.93 eV for Te and −1.10 eV for O, in equilibrium with O₂ gas at 1000 K and 1 bar, solid Ba₅Nb₄O₁₅ from the Materials Project, solid Ba₃Te₂O₉ from the Materials Project and solid Ba₃TeO₆ (structure by analogy). The limit depends on how stable solid Ba₃TeO₆ really is, for which only a predicted structure was used.", "In that growth, with the Fermi level at the valence-band top, the formation energies, in the order in which the donors would pin it, are −1.86 eV for Te on Nb (+), −2.84 eV for the O vacancy (2+), −2.82 eV for Te on Ba (2+), an uncertain amount for Te on O (6+), −6.02 eV for interstitial Te (5+, spin 1/2), an uncertain amount for Nb on O (7+), −4.27 eV for interstitial Nb (4+, spin 1/2), an uncertain amount for the TeO₆ vacancy (6+), an uncertain amount for Nb on O (6+, spin 1/2), an uncertain amount for Te on O (5+, spin 1/2), −2.53 eV for Nb on Ba (3+), an uncertain amount for Nb on O (5+), −2.28 eV for Ba on O (4+), an uncertain amount for Te on O (4+), −0.95 eV for Nb on O (4+, spin 1/2), −0.14 eV for Te on Ba (+, spin 1/2), an uncertain amount for Ba on O (3+, spin 1/2), 0.28 eV for Nb on Ba (2+, spin 1/2), an uncertain amount for Te on O (3+, spin 1/2), 1.28 eV for interstitial Ba (3+, spin 1/2), 1.84 eV for Nb on O (3+), an uncertain amount for Ba on O (2+), 2.81 eV for Te on O (2+), 5.60 eV for Nb on O (2+, spin 1/2), 3.48 eV for O on Ba (+, spin 1/2), 5.71 eV for Te on O (+, spin 1/2) and 8.97 eV for Nb on O (+). The energy of interstitial Ba (2+) isn't given, since its structure may not be the lowest. The energy of interstitial Te (4+) isn't given, since its structure may not be the lowest. The energy of interstitial Nb (5+) isn't given, since its structure may not be the lowest. The energy of interstitial Te (6+) isn't given, since its structure may not be the lowest. Where an amount is called uncertain, the potentials at the distant atoms, on which its correction for the supercell's size is aligned, disagree among themselves. The energy of interstitial Te (3+) isn't given, since its structure may not be the lowest. For a lower form of Nb on O (5+) there is only a rough estimate from PBEsol, by which it would pin the Fermi level later. Te on Nb (+) has 6 O at 1.86 to 2.06 Å, where Nb had 3 O at 1.83 Å.", "n-type limit: 2.05 eV, counted from the conduction-band bottom into the gap. With the Fermi level there, Nb on Te (−) costs nothing. This is with chemical potentials, counted from the elements at 0 K, of −5.26 eV for Ba, −7.73 eV for Nb, −1.26 eV for Te and −1.32 eV for O, in equilibrium with solid Ba₅Nb₄O₁₅ from the Materials Project, solid Ba₃Te₂O₉ from the Materials Project, solid Ba₃TeO₆ (structure by analogy) and solid BaTeO₃ from the Materials Project.", "In that growth, with the Fermi level at the conduction-band bottom, the formation energies, in the order in which the acceptors would pin it, are −2.05 eV for Nb on Te (−), an uncertain amount for the Nb vacancy (5−), −1.59 eV for Te on Nb (−), −2.56 eV for the Ba vacancy (2−), an uncertain amount for O on Nb (5−), an uncertain amount for O on Nb (7−), an uncertain amount for the Nb vacancy (4−, spin 1/2), an uncertain amount for O on Nb (4−, spin 1/2), −3.45 eV for O on Ba (4−), an uncertain amount for the Te vacancy (5−, spin 1/2), an uncertain amount for O on Te (6−), an uncertain amount for O on Te (7−, spin 1/2), −1.41 eV for interstitial O (3−, spin 1/2), an uncertain amount for O on Te (8−), −1.31 eV for O on Ba (3−, spin 1/2), an uncertain amount for O on Te (5−, spin 1/2), an uncertain amount for O on Te (4−), −0.73 eV for O on Nb (3−), −0.03 eV for O on Ba (2−), an uncertain amount for O on Te (3−, spin 1/2), an uncertain amount for Te on O (4−), 0.83 eV for interstitial O (−, spin 1/2), 1.79 eV for O on Nb (2−, spin 1/2), an uncertain amount for O on Te (2−), 4.16 eV for Te on O (2−), 5.10 eV for Ba on O (2−), 2.59 eV for O on Ba (−, spin 1/2), 10.84 eV for Nb on O (3−), 4.05 eV for O on Nb (−), 10.79 eV for Nb on O (2−, spin 1/2), 5.88 eV for Te on O (−, spin 1/2) and 11.35 eV for Nb on O (−). The energy of interstitial O (2−) isn't given, since its structure may not be the lowest. Where an amount is called uncertain, the potentials at the distant atoms, on which its correction for the supercell's size is aligned, disagree among themselves. The energy of the Te vacancy (6−) isn't given, since its structure may not be the lowest. Where a defect costs more at a greater charge, by these energies it never takes that charge with the Fermi level in the gap. For a lower form of O on Te (8−), Ba on O (4−), a lower form of Nb on O (−) and a lower form of Nb on O (3−) there is only a rough estimate from PBEsol, by which each would pin the Fermi level later. Nb on Te (−) has 6 O at 1.87 to 2.26 Å, where Te had 6 O at 1.88 to 2.03 Å.", "The TeO₆ vacancy (5+), O on Ba (2+), O on Nb (+), O on Te (2+), O on Te (+), Te on O (8+), Te on O (7+), Te on Ba (4+) and Te on Ba (3+) are left out, since each doesn't hold that charge here, and takes electrons from the valence band or from distant atoms. O on Nb (6−), Ba on O (−) and Te on O (3−) are left out, since each doesn't hold that charge here, and gives electrons to the conduction band or to distant atoms. Whether a defect holds a charge was tested only in PBEsol or r²SCAN, so a state that is left out might be held with the Fermi level between r²SCAN's band edge and HSE06's. One of the runs for each of O on Ba (4−) and Te on O (4−) gave no usable energy, so a cheaper form may have been missed. A hole or an electron in a wide orbital that is made of a band's own states is taken to move with that band's edge from r²SCAN to HSE06. The formation energies above include that change, which is 0.80 eV for the Nb vacancy (4−, spin 1/2)."]}, "run_times": {"this_property": ["Our DFT code, r²SCAN single point (19 atoms, 32 k-points): 12 s on 4 vCPUs (AMD EPYC).", "Our DFT code, HSE06 single point with band energies (19 atoms, 25 k-points, bands at 3 k-points): 44 s on 16 vCPUs (AMD EPYC).", "Our DFT code, r²SCAN single point with band energies (19 atoms, 64 k-points, bands at 4 k-points): 14 s on 4 vCPUs (AMD EPYC).", "Our DFT code, r²SCAN DFPT Γ-point phonons, permittivity and Born charges with their ground state (19 atoms, 32 k-points, further k-points of its own for the field's response): 43 s on 16 vCPUs (AMD EPYC).", "pydefect, finite-size charge corrections, 273 runs: 2 to 3 s each on 4 vCPUs, summing to 9.7 min.", "Our DFT code, r²SCAN single point, 67 runs (1 k-point): from 17 s (58 atoms, charged cell) to 2.5 min (56 atoms, spin-polarised, charged cell) on 4 vCPUs (Intel Xeon), summing to 63 min.", "Its runs, timed or not, include those on the perfect crystal, and any on an element, but not those behind its hull of competing phases."]}}